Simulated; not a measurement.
{"formula": "Sc6Sn2O", "space_group": "P-3m1", "property": "plasma frequency and Fermi velocity", "method": {"name": "r²SCAN", "program": "The DFT code and BoltzTraP2 26.3.1", "known_error": "In our tests on 28 metals, its plasma frequencies missed the measured ones by 13% in the median and were mostly too high, most of all in the magnets Fe and FeSn, at 1.7 and 2.6 times the measured."}, "notes": ["BoltzTraP2 interpolated the bands from 394 irreducible k-points. The sums over the Fermi surface are at 300 K, without spin–orbit coupling. The plasma frequency is Drude's, unscreened. All electrons are taken to have one mean free path λ, which isn't calculated. Correlations that make electrons heavier are left out.", "These are the figures of the magnetic order that is given, and can change much with that order.", "The remaining notes are on the crystal's structure and ground state.", "r²SCAN can give a metal moments that are too large, or that the real one lacks, and can choose the wrong order."], "caution": "The crystal's structure or ground state is in some doubt; see the notes after the results.", "values": {"plasma_frequency_eV": 2.34, "rms_fermi_velocity_1e5_m_per_s": 2.8, "resistivity_times_mean_free_path_1e-16_ohm_m2": 27.3, "lowest_plasma_frequency_eV": 1.93, "highest_plasma_frequency_eV": 2.52, "resistivity_times_mean_free_path_along_best_axis_1e-16_ohm_m2": 24.6, "resistivity_times_mean_free_path_along_worst_axis_1e-16_ohm_m2": 35.0, "spin_polarisation_of_current_percent": -15}, "structure": {"cell": {"a": 6.312, "c": 5.197}, "sites": [["Sc", "6i", 0.1662, 0.8338, 0.2519], ["Sn", "2d", "1/3", "2/3", 0.7468], ["O", "1a", 0, 0, 0]], "relaxed_in": "r²SCAN", "starting_structure": "a calculated one from the Alexandria database"}, "ground_state": {"method": "r²SCAN", "program": "dft", "energy_above_hull_meV_per_atom": 6, "magnetic_order": "ferromagnetic", "kind_of_order_is_decided_in_this_method": false}, "notes_on_the_results": {"notes": ["The plasma frequency is 2.52 eV in the ab plane and 1.93 along c, with a root mean square of 2.34.", "The resistivity times λ is 24.6 × 10⁻¹⁶ Ω m² in the ab plane and 35.0 along c, with a harmonic mean of 27.3.", "The mean plasma frequency is 1.53 eV for the majority spin and 1.77 eV for the minority spin, which add in squares. In these sums the two spins have 0.25 and 0.28 states per eV and atom, with root-mean-square velocities of 2.66 and 2.91 × 10⁵ m/s. With one relaxation time, the current's spin polarisation is 15%, in favour of the minority spin.", "The remaining notes are on the crystal's structure and ground state.", "The magnetic order is undecided, since the lowest states are too close to rank with confidence."]}, "run_times": {"this_property": ["r²SCAN single point with band energies, 5 runs (9 atoms, 576 k-points, spin-polarised): from 15 s (bands at 62 k-points) to 37 s (bands at 394 k-points) on 16 vCPUs (AMD EPYC), summing to 2.1 min.", "BoltzTraP2, band interpolation and Boltzmann transport, 3 runs (9 atoms, 13 bands): from 4 s (62 irreducible k-points) to 5 s (394 irreducible k-points) on 4 vCPUs (AMD EPYC), summing to 14 s.", "Together these used 35 vCPU-minutes."]}}